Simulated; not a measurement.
{"material": "amorphous Ca₈₀Al₂₀", "nominal_atomic_percent": {"Al": 20.0, "Ca": 80.0}, "how_its_cells_were_made": "The learned potential PET-MAD-S 1.6 cooled 6 melts of about 100 atoms (starting temperature 1400 to 1600 K) at 15 to 18 K/ps, with its pressure corrected to DFT's, to 45% of their starting temperature, and then to 300 K in a few ps. VASP, in r²SCAN at one k-point, without spin, then relaxed each glass's atoms and volume at 0 K. So fast a quench leaves more disorder than a real glass has, and the composition may really crystallise or unmix.", "cell": "Number 5 of 6. One cell's values scatter about the glass's.", "atoms_in_the_cell": {"Al": 20, "Ca": 80}, "structure": {"method": "A learned potential's quench, relaxed in r²SCAN by VASP.", "cubic_cell_side_angstrom": 15.489, "positions_angstrom": {"Al": [[1.4, 15.01, 2.49], [0.42, 13.12, 0.6], [14.67, 8.17, 13.68], [7.97, 10.25, 13.38], [8.7, 1.74, 3.35], [0.53, 12.89, 10.99], [13.32, 8.65, 11.41], [15.19, 6.34, 11.79], [7.24, 5.97, 14.66], [6.82, 0.41, 4.82], [4.96, 1.6, 6.37], [3.89, 5.67, 3.61], [13.83, 7.69, 0.76], [8.7, 8.3, 15.37], [9.78, 4.16, 2.77], [3.89, 15.46, 8.31], [4.75, 14.05, 12.63], [6.25, 8.5, 14.47], [4.04, 9.77, 15.4], [5.67, 15.21, 10.45]], "Ca": [[11.74, 1.98, 12.55], [11.59, 13.95, 14.3], [8.47, 3.81, 12.09], [5.17, 1.77, 13.01], [7.25, 9.9, 9.08], [10.33, 5.48, 15.27], [14.17, 4.33, 6.26], [13.34, 14.54, 2.21], [12.99, 14.3, 10.64], [10.77, 8.27, 9.18], [8.66, 9.6, 5.64], [8.49, 7.55, 12.15], [5.85, 7.46, 5.33], [6.61, 9.8, 2.03], [9.15, 0.41, 9.86], [1.08, 5.86, 1.83], [3.69, 12.49, 9.77], [10.86, 11.9, 3.8], [14.22, 11.42, 13.17], [2.23, 7.29, 13.65], [0.4, 12.24, 3.86], [9.76, 14.99, 5.58], [7.54, 6.04, 8.64], [12.9, 5.14, 2.64], [15.01, 15.22, 13.6], [11.66, 2.18, 4.4], [12.68, 1.03, 7.83], [11.27, 2.02, 0.77], [10.59, 11.15, 11.75], [5.24, 5.77, 12.19], [9.22, 14.66, 1.77], [14.56, 3.26, 10.41], [4.89, 9.89, 12.16], [14.64, 8.44, 3.71], [0.96, 9.72, 0.47], [1.64, 3.5, 13.19], [3.45, 14.57, 5.14], [7.67, 3.04, 0.43], [10.92, 4.07, 8.82], [6.62, 14.15, 7.56], [4.58, 6.84, 0.84], [14.1, 5.0, 14.51], [1.81, 2.25, 7.7], [2.34, 0.23, 11.07], [10.14, 12.27, 8.13], [4.46, 4.66, 6.76], [2.37, 12.17, 13.55], [12.02, 5.84, 11.76], [12.42, 9.43, 6.14], [15.34, 2.1, 1.25], [15.16, 0.68, 4.92], [5.53, 2.65, 9.46], [14.4, 7.15, 8.76], [2.12, 5.38, 9.92], [13.71, 11.06, 9.36], [8.26, 2.68, 6.57], [10.25, 5.95, 5.5], [1.0, 9.43, 11.03], [1.7, 6.53, 5.85], [0.99, 10.19, 6.98], [13.31, 11.06, 1.24], [5.6, 0.23, 1.9], [6.08, 12.41, 14.92], [7.0, 12.79, 4.0], [3.98, 8.21, 8.72], [2.59, 2.66, 3.97], [8.16, 15.41, 13.61], [7.75, 6.43, 2.34], [7.32, 12.71, 11.33], [10.88, 8.35, 2.44], [0.8, 14.09, 8.06], [6.19, 3.52, 3.87], [3.41, 12.36, 1.92], [4.64, 10.99, 6.19], [2.82, 15.39, 15.09], [3.09, 8.92, 3.4], [11.61, 8.76, 14.17], [13.21, 13.19, 6.22], [3.85, 3.53, 0.63], [9.57, 11.35, 0.3]]}}, "density": {"method": "The volume that VASP's r²SCAN gave after the learned potential's quench.", "known_error": "Against 31 measured amorphous metals it was 3% high on average, and its root-mean-square error in a change was 9%.", "g_per_cm3": 1.67}, "resistivity": {"method": "Calculated by the Kubo–Greenwood formula, in r²SCAN without spin, by our plane-wave PAW DFT code, at 500 eV on a shifted 3×3×3 mesh. The formula's delta function is broadened to a half-width of 0.1 eV at 1/e of its height. The conductivity is averaged over the axes. The structure is VASP's relaxed one, with no thermal motion, so the temperature enters only by the Fermi function. Spin–orbit coupling, localisation beyond the cell, and a real sample's impurities, voids and surfaces are left out.", "known_error": "It narrowly missed our bar on 93 measured amorphous metals with under 40% of Mn, Fe and Co. It was about 10% low on average, and the root-mean-square error of the logarithm was 26% (32% among films), against 53% for one constant. By a split made afterwards, the 71 that are based on transition metals give 21% against 28%, with 83% of clearly different pairs in the right order, where our bar is 85%. All ten that measure over 300 µΩ cm came out at 0.4 to 0.7 of that. Only one of the 93 held nitrogen, and none was a boride or phosphide of an early transition metal.", "at_300_k_microohm_cm": 120.0, "at_other_broadenings_microohm_cm": {"0.05 eV": 123.0, "0.2 eV": 130.0, "0.4 eV": 161.0}, "notes_on_the_results": {"cautions": ["Among the checked alloys that were calculated at 100 to 200 µΩ cm, one constant did as well as this method (22%), so a small difference from another such alloy may not be real."]}}, "density_of_states": {"method": "Our sums over the same levels, in r²SCAN without spin, by our plane-wave PAW DFT code, each broadened by exp(−x²/s²) with s = 0.15 eV, and counting both spins.", "known_error": "It wasn't checked against measurements. A measured Sommerfeld coefficient is larger than the bare one, by the electrons' coupling to vibrations and spins.", "at_the_fermi_level_per_ev_and_atom": 0.93}, "run_times": ["r²SCAN ground state and Kubo–Greenwood sums in our DFT code (100 atoms): 517 s on 16 vCPUs (AMD EPYC)."]}